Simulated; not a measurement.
{"material": "amorphous Hf₇₆Ti₁₃La₁₁ oxide", "nominal_atomic_percent": {"Hf": 25.81, "La": 3.74, "O": 66.04, "Ti": 4.41}, "how_its_cells_were_made": "The learned potential PET-MAD-S 1.6 cooled 6 melts of about 101 atoms (starting temperature 4000 to 4500 K) at 88 to 99 K/ps, with its pressure corrected to DFT's, to 45% of their starting temperature, and then to 300 K in a few ps. VASP, in r²SCAN+rVV10 without spin, then relaxed each glass's atoms and volume at 0 K. Springs kept the hot anions from pairing. So fast a quench leaves more disorder than a real glass has, and the composition may really crystallise or unmix.", "cell": "Number 3 of 6. One cell's values scatter about the glass's.", "atoms_in_the_cell": {"Hf": 26, "La": 4, "O": 66, "Ti": 4}, "structure": {"method": "A learned potential's quench, last relaxed in r²SCAN+rVV10 by our DFT code.", "cubic_cell_side_angstrom": 10.647, "positions_angstrom": {"Hf": [[6.08, 1.46, 0.77], [7.31, 4.46, 1.01], [5.15, 3.58, 3.49], [6.31, 10.2, 8.27], [6.12, 6.74, 3.11], [3.69, 0.71, 2.97], [0.34, 4.26, 1.05], [4.78, 1.43, 6.0], [3.53, 4.75, 7.6], [2.49, 9.94, 7.3], [8.03, 7.84, 6.29], [0.85, 1.21, 1.55], [6.55, 9.05, 0.92], [5.94, 6.78, 8.98], [3.7, 4.23, 0.67], [2.21, 6.99, 9.96], [7.15, 9.89, 4.24], [2.03, 5.65, 3.74], [0.93, 7.15, 6.75], [7.16, 4.57, 5.95], [6.43, 3.06, 8.77], [1.71, 2.27, 5.39], [1.51, 2.45, 9.07], [4.29, 7.2, 5.61], [3.62, 10.11, 10.21], [9.22, 8.56, 9.37]], "La": [[0.67, 9.66, 4.4], [9.04, 1.54, 6.55], [9.56, 7.25, 1.99], [9.34, 5.26, 8.76]], "O": [[1.09, 4.04, 4.68], [8.4, 6.13, 5.08], [1.9, 2.89, 0.84], [9.02, 10.57, 8.47], [0.1, 1.06, 5.21], [8.14, 1.02, 4.42], [6.11, 2.88, 5.2], [5.49, 4.22, 7.51], [4.64, 6.67, 7.47], [9.98, 2.68, 1.96], [4.19, 5.94, 9.93], [1.96, 6.08, 8.15], [2.01, 5.52, 0.74], [1.78, 1.31, 3.33], [7.27, 9.89, 6.32], [5.33, 0.25, 4.32], [8.97, 8.85, 4.72], [3.01, 5.57, 5.69], [7.0, 5.18, 9.72], [8.85, 3.64, 5.1], [9.22, 5.12, 0.56], [5.57, 3.37, 10.62], [3.12, 3.65, 9.31], [0.11, 7.35, 10.04], [4.99, 10.39, 1.35], [0.07, 5.33, 2.83], [4.54, 2.27, 1.9], [7.84, 2.3, 10.32], [2.78, 0.49, 5.7], [0.34, 4.02, 9.65], [6.41, 1.48, 7.47], [0.71, 2.42, 7.27], [3.79, 2.34, 4.35], [5.15, 7.74, 1.66], [7.34, 8.36, 8.28], [3.33, 2.85, 6.77], [10.49, 5.27, 6.69], [7.41, 0.3, 2.05], [7.92, 7.71, 0.04], [0.07, 1.43, 10.21], [3.07, 9.49, 3.43], [0.66, 9.27, 6.81], [2.72, 8.24, 6.04], [4.61, 10.21, 7.23], [5.71, 5.31, 4.61], [2.9, 8.42, 0.57], [5.35, 8.76, 9.73], [7.08, 2.87, 2.32], [8.07, 3.55, 7.66], [1.53, 7.49, 2.63], [5.08, 0.96, 9.66], [0.55, 6.86, 4.86], [2.76, 8.66, 8.84], [3.26, 4.39, 2.79], [7.2, 6.17, 7.28], [7.21, 10.48, 10.22], [2.54, 0.27, 1.08], [10.02, 0.2, 2.59], [5.46, 5.02, 1.87], [9.65, 7.54, 7.56], [7.75, 5.83, 2.43], [9.69, 9.8, 0.24], [3.87, 6.85, 3.62], [2.43, 0.59, 8.91], [7.37, 8.44, 2.69], [6.13, 7.96, 4.93]], "Ti": [[3.22, 8.11, 2.34], [8.66, 1.5, 2.79], [10.03, 5.04, 4.96], [9.04, 0.68, 10.1]]}}, "density": {"method": "The volume that VASP's r²SCAN+rVV10 gave after the learned potential's quench.", "known_error": "It was 4% from the measured density (root mean square) in 45 oxide glasses and dense films.", "g_per_cm3": 8.87}, "thermal_conductivity": {"method": "Calculated by the harmonic theory of Allen and Feldman, in r²SCAN+rVV10 without spin, by our plane-wave PAW DFT code. That relaxed the cell's atoms again at its volume, to 0.003 eV/Å, and found its force constants by perturbation theory, at 500 eV and Γ. They were interpolated to 4×4×4 wavevectors, with the long-ranged forces of the Born charges. A mode's diffusivity sums its couplings to the others by the heat flux, and we gave that sum's delta function a Gaussian's standard deviation of 1.1 meV, which is four spacings of the lower half of the modes. The modes have Bose–Einstein statistics, and the structure is frozen at every temperature. Anharmonicity, the long free paths of sound waves, any electrons' heat and a film's interfaces are left out.", "known_error": "It usually reads low, and it failed its check on films. For about 55 bulk oxide glasses at room temperature, it gave a median 0.8 of the measured value, and 0.65 to 1.1 for eight in ten. About a quarter of those were measured as diffusivities, which we multiplied by our own heat capacities. For 19 oxide and nitride films the median was 0.8 too, but that range was 0.5 to 1.6, and it predicted the changes between one laboratory's films no better than assuming none. In–Zn and In–Ga–Zn oxides read 0.45 to 0.75, and no oxide of Hf or Zr could be checked. Other temperatures are nearly unchecked, and the cold values can be much lower still, as Si₃N₄'s was at 100 K.", "at_300_k_w_per_m_k": 0.863, "along_x_y_and_z_at_300_k_w_per_m_k": [0.836, 0.885, 0.868], "by_temperature_w_per_m_k": {"100 K": 0.41, "150 K": 0.575, "200 K": 0.703, "250 K": 0.796, "300 K": 0.863, "400 K": 0.947, "500 K": 0.993, "600 K": 1.02}}, "dielectric_response": {"method": "Perturbation theory in r²SCAN+rVV10 by our DFT code, on a shifted 2×2×2 mesh, with the ions' part from the harmonic modes at Γ. One soft mode can dominate that part in a cell.", "known_error": "These weren't themselves checked against measurements. In 356 oxide cells both constants were a median 2% above those of a method in VASP, whose static constant erred by about 25% against measured oxides. That one was 1.6 to 1.8 times too high for five of nine films with much La or Zr, and only 0.4 to 0.6 of the four highest measured constants, those of Nb₂O₅, SrTa₂O₆, LaLuO₃ and a bismuth borate.", "electronic_dielectric_constant": 4.65, "static_dielectric_constant": 23.5, "mean_born_charges_e": {"Hf": 5.06, "La": 4.41, "O": -2.55, "Ti": 4.69}}, "run_times": ["r²SCAN+rVV10 relaxation, perturbation theory with a field and Allen–Feldman sums in our DFT code (100 atoms): 793 s on 16 vCPUs (AMD EPYC)."]}